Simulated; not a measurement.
{"formula": "HfIrGa", "space_group": "Pnma", "property": "orbital make-up of the electronic states", "method": {"name": "r²SCAN, with Löwdin's projections of the states", "program": "our DFT code", "known_error": "In our tests on 61 crystals, our DFT code and VASP agreed within 0.05 eV on a centre and 1 point on a share nine times in ten, but another choice of orbitals often changes a share by 10 to 60% of itself, and typically moves a centre by 0.1 eV, or by 0.3 for an early metal's d and 0.7 for a metal's p."}, "notes": ["Our DFT code projects the states on free atoms' orbitals, made orthogonal by Löwdin's method, and our own script averages over energy, so counts and shares are approximate.", "A shell's centre is the mean energy of the middle 80% of its filled states, over all its element's atoms, and its marks are the means around their 10% and 90% points. Its count includes its share of the bonds, so a formally empty shell has one too.", "Energies are from the Fermi level, and states are counted down to −12 eV, or −17 for Hf 5d, Ga 4s and Ga 4p. A shell may have gaps between its marks, so its centre is a mean and needn't be a level. Weight in a distant band can pull a mark far out, and the centre too.", "Densities of states are of both spins, and are converged to about 5%, except beside narrow peaks and in dips. Those at the Fermi level are averaged over about 0.1 eV, so beside a steep edge they take in its tail.", "The rest of the states lies in shells that aren't named, such as most elements' outer s, or in no orbital, as between the atoms. Most metals' empty p shells aren't projected on, so their neighbours' counts and shares take in part of that weight.", "These states are calculated without spin–orbit coupling, which would split Hf 5d and Ir 5d."], "values": {"filled_shells": {"Hf 5d": {"electrons_per_atom": 2.9, "centre_eV": -3.06, "lower_mark_eV": -6.4, "upper_mark_eV": -0.6}, "Ir 5d": {"electrons_per_atom": 8.0, "centre_eV": -3.33, "lower_mark_eV": -5.1, "upper_mark_eV": -1.8}, "Ga 4s": {"electrons_per_atom": 1.1, "centre_eV": -7.58, "lower_mark_eV": -9.7, "upper_mark_eV": -2.8}, "Ga 4p": {"electrons_per_atom": 2.4, "centre_eV": -3.81, "lower_mark_eV": -7.2, "upper_mark_eV": -0.8}}, "states_at_the_fermi_level_per_eV_per_atom": 0.46, "mean_states_per_eV_per_atom_in_ranges_from_the_fermi_level": {"−1.5 to 0 eV": 0.47, "−0.3 to 0 eV": 0.44, "0 to 0.3 eV": 0.5, "0 to 1.5 eV": 0.48}, "shares_at_the_fermi_level_percent": {"Hf 5d": 43, "Ir 5d": 22, "Ga 4p": 22, "Ga 4s": 2, "the rest": 10}, "states_at_the_fermi_level_per_eV_per_atom_of_its_element": {"Hf 5d": 0.6, "Ir 5d": 0.31, "Ga 4s": 0.026, "Ga 4p": 0.31}}, "structure": {"cell": {"a": 6.378, "b": 4.281, "c": 7.447}, "sites": [["Hf", "4c", 0.015, 0.25, 0.1857], ["Ir", "4c", 0.2502, 0.25, 0.8935], ["Ga", "4c", 0.1531, 0.25, 0.5662]], "relaxed_in": "r²SCAN", "starting_structure": "a calculated one from the Alexandria database"}, "ground_state": {"method": "r²SCAN", "program": "our DFT code", "energy_above_hull_meV_per_atom": 44, "magnetic_order": "none"}, "notes_on_the_results": {"notes": ["Within 1.5 eV of the Fermi level the density of states, per eV and atom and averaged over about 0.1 eV, is highest (0.60) at +0.45 eV. Within 1.5 eV of the Fermi level it is lowest (0.34) at −0.40 eV.", "The remaining notes are on the crystal's structure and ground state.", "The crystal lies 44 meV per atom above another structure of this formula, one built by analogy with a form of HfRhGa, in space group P-62m."]}, "run_times": {"this_property": ["Our DFT code, r²SCAN single point with density of states (12 atoms, 240 k-points, 1,485-point k-mesh for the density of states): 66 s on 16 vCPUs (Intel Xeon)."]}}